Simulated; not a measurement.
{"formula": "ZrCrFe", "space_group": "Amm2", "property": "relaxed structure and formation energy", "method": {"name": "r²SCAN", "program": "dft", "known_error": "On magnetic metals in our tests, it missed measured formation enthalpies by 0.08 eV per atom and volumes by 2% on average. Its competing phases and elements may have used any of our builds. Put on one zero, their energies agreed within 0.13 meV per atom in nine of ten, but about one magnetic run in fifty ended in another state."}, "notes": ["A learned potential took the relaxation's first steps, and DFT finished it. No distortion of lower symmetry was looked for, except any that an order of spins or orbitals brings, so the crystal may be unstable against one.", "The hull is built from a list of measured and predicted phases of these elements, in the same method. Most of those were relaxed by a learned potential and then loosely by DFT, which in a few left the potential's cell as it was.", "In our tests the cohesive energies of 22 transition metals missed by 0.4 eV per atom on average, and a compound carries its elements' errors in proportion.", "The states at the Fermi level are averaged over about 0.1 eV.", "A label such as Zr1 counts that element's sites, in the structure's order.", "r²SCAN puts the magnetic metals Cr, Fe and Co too low in energy beside many of their compounds, so one that has been made can seem unstable, most of all where that element is among its competing phases. In our tests, the formation energies of CoSb, Co₂P, Zr₂Co, HfCo₂, FeGe, FeSi and Cr₃Si lay about 0.1 to 0.2 eV per atom above measured ones, but those of Pt's alloys with Cr or Fe (CrPt₃, FePt, FePt₃ and Fe₃Pt) lay about as far below.", "r²SCAN can give a metal moments that are too large, or that the real one lacks, and can choose the wrong order."], "structure": {"cell": {"a": 8.274, "b": 5.215, "c": 8.739}, "sites": [["Zr", "4c", 0.1904, 0, 0], ["Zr", "4c", 0.3159, 0, 0.3351], ["Cr", "2a", 0, 0, 0.4776], ["Cr", "2b", 0.5, 0, 0.8294], ["Cr", "4d", 0, 0.2535, 0.2384], ["Fe", "4c", 0.253, 0, 0.6644], ["Fe", "4e", 0.5, 0.2466, 0.0791]], "relaxed_in": "r²SCAN", "before_relaxation": {"source": "a calculated one from the Materials Project", "space_group": "Amm2", "cell": {"a": 8.291, "b": 4.993, "c": 8.58}, "sites": [["Zr", "4c", 0.1892, 0, 0], ["Zr", "4c", 0.3136, 0, 0.3332], ["Cr", "2a", 0, 0, 0.4966], ["Cr", "2b", 0.5, 0, 0.8322], ["Cr", "4d", 0, 0.2469, 0.2505], ["Fe", "4c", 0.2522, 0, 0.6672], ["Fe", "4e", 0.5, 0.2483, 0.0802]]}}, "values": {"formation_energy_eV_per_atom": 0.023, "energy_above_hull_meV_per_atom": 122, "cohesive_energy_eV_per_atom": 4.59, "band_gap_eV": 0.0, "states_at_fermi_level_per_eV_per_atom": 0.85, "unenhanced_sommerfeld_coefficient_mJ_per_K2_per_mol_of_atoms": 2.0, "density_g_per_cm3": 7.01, "volume_Å3_per_atom": 15.71, "magnetic_order": "ferrimagnetic", "kind_of_order_is_decided_in_this_method": true, "net_moment_μB_per_formula_unit": 0.91, "dimensions_of_bonding": 3, "is_polar": true, "nearest_neighbours_Å": {"Cr–Cr": 2.47, "Cr–Fe": 2.5, "Zr–Cr": 2.9}, "neighbours": {"Zr1": "7 Cr at 2.93 to 3.06 Å, 5 Fe (2 at 2.95, 1 at 2.98 and 2 at 3.02 Å) and 4 Zr (1 at 3.11, 1 at 3.15 and 2 at 3.16 Å)", "Zr2": "5 Cr (1 at 2.90, 2 at 3.02 and 2 at 3.05 Å), 7 Fe at 2.92 to 3.05 Å and 4 Zr (1 at 3.05, 1 at 3.11 and 2 at 3.16 Å)", "Cr1": "4 Cr (2 at 2.47 and 2 at 2.62 Å), 2 Fe at 2.65 Å and 6 Zr (2 at 2.90 and 4 at 3.05 Å) [icosahedron]", "Cr2": "6 Fe (2 at 2.50, 2 at 2.53 and 2 at 2.56 Å) and 6 Zr (2 at 2.96 and 4 at 3.02 Å) [icosahedron]", "Cr3": "4 Cr at 2.47 to 2.64 Å, 2 Fe at 2.54 Å and 6 Zr (2 at 2.93, 2 at 3.05 and 2 at 3.06 Å) [icosahedron]", "Fe1": "4 Cr (1 at 2.50, 2 at 2.54 and 1 at 2.65 Å), 2 Fe at 2.54 Å and 6 Zr at 2.92 to 3.05 Å [icosahedron]", "Fe2": "2 Cr at 2.53 and 2.56 Å, 4 Fe (2 at 2.54, 1 at 2.57 and 1 at 2.64 Å) and 6 Zr (2 at 2.94, 2 at 2.95 and 2 at 3.00 Å) [icosahedron]"}, "lowest_mixture_of_other_formulas": [{"formula": "ZrFe2", "space_group": "Fd-3m", "share_of_atoms": 0.5, "formation_energy_eV_per_atom": -0.199, "structure_is_from": "the Materials Project"}, {"formula": "Cr", "share_of_atoms": 0.333}, {"formula": "Zr", "share_of_atoms": 0.167}], "energy_above_that_mixture_meV_per_atom": 122}, "notes_on_the_results": {"notes": ["The formation energy is relative to ω-Zr (lower in r²SCAN than its usual form), antiferromagnetic bcc Cr and ferromagnetic bcc Fe.", "Another structure of this formula, one from the Materials Project in space group Amm2 too but with its atoms arranged differently, lies 6 meV per atom above the crystal."]}, "run_times": {"relaxation_and_ground_state": ["r²SCAN single point, 2 runs (12 atoms, spin-polarised): 2.9 min (180 k-points, light settings) and 5.8 min (48 k-points) on 4 vCPUs (Intel Xeon).", "r²SCAN single point, 2 runs (spin-polarised, light settings): 2.1 min (12 atoms, 180 k-points) and 5.3 min (24 atoms, 90 k-points) on 16 vCPUs (AMD EPYC).", "r²SCAN relaxation, 9 runs (spin-polarised): from 1.9 min (12 atoms, 180 k-points, 8 steps) to 4.2 min (12 atoms, 256 k-points, 9 steps) on 4 vCPUs, summing to 29 min.", "r²SCAN single point, 84 runs: from 17 s to 9.5 min (both of those: 12 atoms, 180 k-points, spin-polarised, light settings) on 4 vCPUs, summing to 2.4 h.", "r²SCAN single point, 4 runs (spin-polarised): from 38 s (12 atoms, 500 k-points) to 87 s (12 atoms, 180 k-points, light settings) on 16 vCPUs, summing to 4.1 min.", "r²SCAN single point (12 atoms, 480 k-points, spin-polarised): 5 s on one H100 GPU.", "r²SCAN single point, with its SCF unconverged, 2 runs (spin-polarised, light settings): 8.1 min (12 atoms, 180 k-points) and 14 min (24 atoms, 90 k-points) on 4 vCPUs (Intel Xeon 6975P-C).", "r²SCAN single point with band energies (12 atoms, 500 k-points, bands at 222 k-points, spin-polarised): 2.7 min on 4 vCPUs (AMD EPYC 9R45).", "Together these used 17 vCPU-hours and 5 s of an H100."]}}